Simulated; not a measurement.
{"formula": "MgTa3Ru4", "space_group": "Pmmm", "property": "electric field gradients and quadrupole couplings", "method": {"name": "r²SCAN", "program": "dft", "known_error": "In our tests on 74 crystals, none a known magnet or with a U, 83 quadrupole couplings lay typically 10% from the measured ones, but small ones can be far off, and in four salts with nearly degenerate d orbitals Fe's Mössbauer splittings were mostly 1.6 to 3 times too large."}, "notes": ["The gradients are for atoms at rest. Vzz is the tensor's principal value of largest size. A coupling is the size of eQVzz/h, for the isotope's tabulated quadrupole moment Q (Stone, IAEA, INDC(NDS)-0833, 2021). A site's number counts its element's sites in the structure's order.", "Spin–orbit coupling is left out, which can move the gradients at and beside Ta. In our tests it moved some heavy elements' by next to nothing, and Bi's in Bi₂Se₃ by over half.", "The gradients are those of the magnetic state, whose order, uneven filling of the orbitals or slight distortion can give a site a gradient or an asymmetry that the structure's symmetry forbids. Where it makes a site's atoms differ, the largest is given. An NQR line leaves out the hyperfine field of that order, which would split it."], "caution": "Some of these results are doubtful; see the notes after them.", "values": {"sites": {"Mg": {"Vzz_1e21_V_per_m2": -0.57, "asymmetry": 0.16, "Vzz_axis": "along b", "isotope": "25Mg", "quadrupole_coupling_size_MHz": 2.75, "highest_NQR_line_MHz": 0.82}, "Ta1": {"Vzz_1e21_V_per_m2": 6.65, "asymmetry": 0.22, "isotope": "181Ta", "quadrupole_coupling_size_MHz": 510, "highest_NQR_line_MHz": 109}, "Ta2": {"Vzz_1e21_V_per_m2": -4.48, "asymmetry": 0.12, "isotope": "181Ta", "quadrupole_coupling_size_MHz": 344, "highest_NQR_line_MHz": 73.5}, "Ru1": {"Vzz_1e21_V_per_m2": 5.25, "asymmetry": 0.02, "isotope": "101Ru", "quadrupole_coupling_size_MHz": 58.4, "highest_NQR_line_MHz": 17.5}, "Ru2": {"Vzz_1e21_V_per_m2": -2.11, "asymmetry": 0.59, "isotope": "101Ru", "quadrupole_coupling_size_MHz": 23.5, "highest_NQR_line_MHz": 6.65}, "Ru3": {"Vzz_1e21_V_per_m2": -1.01, "asymmetry": 0.34, "isotope": "101Ru", "quadrupole_coupling_size_MHz": 11.3, "highest_NQR_line_MHz": 3.31}}}, "structure": {"cell": {"a": 3.146, "b": 4.445, "c": 8.823}, "sites": [["Mg", "1a", 0, 0, 0], ["Ta", "1c", 0, 0, 0.5], ["Ta", "2r", 0, 0.5, 0.241], ["Ru", "1f", 0.5, 0.5, 0], ["Ru", "1h", 0.5, 0.5, 0.5], ["Ru", "2s", 0.5, 0, 0.2567]], "relaxed_in": "r²SCAN", "starting_structure": "a calculated one from the Alexandria database"}, "ground_state": {"method": "r²SCAN", "program": "dft", "energy_above_hull_meV_per_atom": 36, "magnetic_order": "ferromagnetic", "kind_of_order_is_decided_in_this_method": false}, "notes_on_the_results": {"notes": ["At Ta1, Ta2, Ru1, Ru2 and Ru3, a coarser mesh of k-points may change the gradient by up to a quarter, or by 0.04 × 10²¹ V/m² where it is small.", "The remaining notes are on the crystal's structure and ground state.", "The crystal lies 36 meV per atom above another structure of this formula, one built by analogy with a form of MgRu₄Sn₃, in space group I4/mmm.", "The magnetic order is undecided, since the lowest states are too close to rank with confidence. DFT often gives a metal weak moments that the real one lacks, so this one's may not be real."]}, "run_times": {"this_property": ["r²SCAN single point with electric field gradients, 2 runs (8 atoms, spin-polarised): 46 s (1,400 k-points) and 1.9 min (3,192 k-points) on 16 vCPUs (AMD EPYC)."]}}